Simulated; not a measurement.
{"material": "amorphous SiO₂/largely crystalline HfO₂ with an oxide layer of 75% Sr and 25% La", "family": "dipole layers between amorphous silica and largely crystalline hafnia", "design": {"dopant": "La", "codopant": "Sr", "share": 75}, "added_cations_1e14_per_cm2": {"La": 1.81, "Sr": 5.44}, "method": "Learned potentials made this structure. NEP89 quenched the two films, and PET-MAD relaxed them, and then, with every mass set to 25 u, melted the middle of the stack at 5000 K, held it at 3200 K for 4.5 ps, cooled it to 1400 K in 9 ps and then to 100 K, and relaxed it. r²SCAN at 500 eV (PAW, Γ point, dipole correction) then relaxed it for up to 12 steps, towards 0.12 eV/Å. Atoms tagged 0 stayed where the potentials put them, and those tagged 2 moved as one body. The undoped stacks' and crystalline oxides' values were calculated beforehand in the DFT code, with the same PAW files. A threshold shift is the vacuum step of a blank, which is the same stack with a layer of HfO₂, less this stack's.", "check_against_measurements": "This method missed its check: for six elements, differences between mean shifts were 0.32 V off, where 0.25 was allowed and predicting no change gives 0.44. That supports a large change's direction, and not its size. The other quantities are unchecked. Measured with Sr alone, in other stacks: the most negative of five caps of unknown dose (Kirsch et al., Applied Physics Letters, 2008), whose shifts were 0.25 to 0.6 V in size (Sivasubramani et al., VLSI Symposium 2007).", "limits": "There is no silicon channel, gate metal or fixed charge, and the layer was put at the interface by hand. The potentials have no explicit long-range electrostatics. PET-MAD's energies favour large dipoles more than r²SCAN's do, so it probably exaggerates differences between layers. The slab's free faces can set its gap. The melt's height is fixed by an assumed volume for each oxide, which the added thickness mostly repeats.", "note": "This is one small glass. Its step scatters from glass to glass by 0.6 to 1.2 V, depending on the layer, so only the mean of many is a prediction. A state's shares are as the DFT code divides it among the atoms, and another division would give other shares.", "zero_of_the_shifts": "The blank only adds HfO₂ to HfO₂, which should shift nothing, yet its vacuum step lies 0.26 ± 0.05 V from that of the stack with no layer, for an unknown cause. So the zero of these shifts is unsure by about that much, and those from the blank were mostly more negative than the measured ones.", "threshold_shift_of_all_cells_V": {"mean": -1.017, "standard_error": 0.077, "cells": 128, "mean_from_the_stack_with_no_layer": -0.752}, "r2SCAN": {"vacuum_step_hafnia_less_silica_eV": 2.768, "slab_gap_eV": 1.529, "highest_filled_state_shares": {"Si": 0.0, "O": 0.95, "Hf": 0.05, "Sr": 0.0, "La": 0.0}, "lowest_empty_state_shares": {"Si": 0.3, "O": 0.67, "Hf": 0.0, "Sr": 0.03, "La": 0.0}, "threshold_shift_V": -4.015, "largest_force_left_eV_per_angstrom": 0.428, "dopants": {"La": {"effective_coordination_number": 4.75, "oxygen_bond_angstrom": 2.359, "share_of_its_oxygens_on_Si": 0.3, "share_of_its_oxygens_on_Hf": 0.7}, "Sr": {"effective_coordination_number": 5.2, "oxygen_bond_angstrom": 2.481, "share_of_its_oxygens_on_Si": 0.52, "share_of_its_oxygens_on_Hf": 0.52}}, "Si_O_Si_bridges": 43, "oxygens_on_one_Si": 10, "O_O_bonds": 0}, "structure_from_the_learned_potentials": {"cell_angstrom": [10.5, 10.5, 29.0], "elements": "Si O O O O O O Si O Si O O Si O Si Si O O O O O O O Si O Si Si Si O Si O O Si O Si O O O Si Si O O O O O O Si Si O O O O O O Si Si O O O O O Si Si O O O O Si O Si O Si Hf O O Hf O O Hf Hf Hf O O Hf O O Hf O O O O O O Hf Hf O O Hf O O O O O O O O Hf O O Hf O O Hf Hf O O Hf O O O O O O Hf O Hf O O O Hf O O O Hf Hf Hf Hf O O O O O Hf Hf O Sr O O Sr Sr O La O La O Sr Sr Sr O O O", "tags": "11101010101011101001100101010110001111101001011000011100110100110100000121111222111222112121221211121112111222122122121122212111121221212121222211111111111111111", "positions_angstrom": [[8.369, 3.977, 11.823], [2.237, 10.152, 11.583], [6.534, 7.215, 13.55], [4.388, 4.452, 6.068], [1.653, 7.684, 12.276], [7.135, 4.186, 6.0], [0.936, 0.124, 14.041], [8.097, 5.47, 6.376], [1.27, 2.069, 12.242], [2.338, 1.19, 5.812], [6.221, 1.123, 9.791], [5.652, 2.505, 7.445], [5.623, 7.414, 9.66], [7.132, 6.79, 9.685], [8.13, 6.875, 13.277], [0.326, 8.301, 8.437], [7.94, 9.975, 10.786], [5.387, 7.601, 8.045], [7.51, 8.94, 6.979], [5.586, 0.417, 12.041], [4.581, 9.583, 17.923], [2.685, 3.723, 7.78], [7.8, 0.941, 7.569], [0.874, 3.122, 10.974], [9.202, 10.196, 5.423], [1.875, 0.641, 12.91], [0.176, 9.542, 5.755], [2.282, 7.021, 13.678], [9.549, 5.746, 5.675], [4.925, 0.48, 13.545], [8.476, 7.649, 11.862], [5.148, 8.707, 5.783], [6.307, 1.23, 8.217], [0.181, 9.492, 7.369], [1.287, 8.854, 11.288], [8.239, 5.296, 12.799], [9.476, 8.234, 9.361], [4.58, 6.454, 10.347], [7.368, 5.294, 9.112], [5.132, 10.328, 6.04], [9.924, 3.74, 11.296], [1.743, 5.409, 5.84], [5.978, 4.854, 8.281], [0.923, 2.488, 9.465], [0.517, 6.892, 7.647], [1.773, 5.493, 13.582], [5.141, 7.762, 14.239], [0.481, 6.482, 6.073], [0.49, 7.967, 5.287], [2.345, 2.781, 5.354], [3.814, 0.568, 5.494], [5.594, 8.99, 10.249], [1.508, 8.571, 9.613], [9.096, 7.205, 14.486], [2.765, 4.144, 6.21], [6.256, 7.944, 6.715], [7.526, 4.296, 10.367], [5.14, 7.618, 15.81], [8.501, 5.274, 7.951], [3.389, 1.095, 13.344], [6.557, 0.323, 5.377], [7.849, 10.387, 6.308], [6.396, 10.339, 10.814], [10.312, 9.431, 11.465], [1.267, 0.123, 5.182], [3.486, 1.965, 9.491], [5.297, 0.058, 7.665], [2.272, 2.344, 8.525], [1.971, 1.234, 7.395], [5.749, 4.013, 6.891], [7.004, 6.656, 6.096], [8.988, 8.746, 10.847], [10.024, 2.155, 23.382], [1.864, 5.364, 17.94], [7.18, 3.864, 20.076], [0.637, 5.686, 19.595], [9.933, 3.956, 19.718], [3.626, 3.904, 23.809], [2.184, 7.402, 22.287], [4.775, 5.652, 23.375], [2.464, 3.679, 13.422], [7.202, 0.413, 20.105], [4.759, 7.419, 19.542], [10.022, 5.654, 23.391], [6.024, 5.653, 21.79], [6.066, 0.402, 23.757], [0.518, 2.163, 19.66], [1.941, 3.923, 20.154], [8.874, 7.405, 23.818], [1.634, 3.274, 15.08], [8.878, 0.411, 23.817], [1.953, 0.386, 20.191], [8.875, 3.903, 23.813], [4.773, 9.15, 23.381], [0.658, 9.083, 19.622], [0.774, 9.148, 21.806], [8.716, 3.86, 16.186], [8.459, 3.898, 18.231], [9.756, 5.864, 17.985], [0.817, 3.906, 23.756], [7.172, 7.398, 20.213], [4.523, 5.297, 17.944], [7.193, 2.115, 18.115], [3.302, 9.151, 21.993], [9.902, 7.363, 20.071], [1.91, 9.429, 18.005], [3.224, 0.478, 18.602], [8.553, 2.155, 21.994], [0.818, 0.404, 23.756], [7.439, 7.404, 22.284], [9.983, 0.34, 19.825], [3.626, 7.402, 23.808], [10.025, 9.154, 23.393], [5.772, 5.607, 19.602], [8.552, 9.156, 22.006], [3.298, 5.653, 21.992], [8.54, 0.378, 18.372], [0.781, 2.153, 21.8], [4.42, 2.144, 18.11], [9.754, 8.927, 18.072], [0.772, 5.657, 21.804], [3.305, 2.151, 21.999], [6.067, 3.909, 23.756], [5.858, 2.156, 19.668], [3.627, 0.4, 23.812], [5.776, 9.18, 19.671], [1.912, 2.132, 18.187], [1.803, 7.564, 15.1], [4.637, 3.869, 20.027], [7.44, 0.405, 22.289], [1.914, 7.389, 20.022], [8.551, 5.656, 22.003], [6.066, 7.399, 23.752], [8.484, 7.367, 18.673], [7.437, 3.906, 22.284], [3.242, 3.838, 18.545], [4.773, 2.152, 23.388], [8.649, 0.192, 16.34], [6.027, 2.159, 21.805], [7.229, 9.08, 18.231], [0.816, 7.405, 23.765], [6.027, 9.148, 21.799], [2.188, 3.902, 22.283], [2.189, 0.401, 22.285], [4.968, 9.401, 13.966], [10.373, 9.016, 15.654], [7.251, 5.68, 18.211], [7.688, 2.806, 12.599], [6.249, 9.988, 16.204], [3.508, 10.106, 9.401], [4.383, 3.894, 12.975], [3.417, 7.411, 17.609], [5.697, 1.331, 14.612], [4.484, 4.148, 10.786], [2.139, 4.106, 11.208], [0.26, 5.387, 15.805], [10.216, 1.943, 15.737], [6.712, 3.515, 14.727], [4.653, 0.426, 20.057], [3.897, 7.07, 13.454], [9.715, 2.106, 18.071]]}, "structure_after_r2SCAN": {"cell_angstrom": [10.5, 10.5, 29.0], "elements": "Si O O O O O O Si O Si O O Si O Si Si O O O O O O O Si O Si Si Si O Si O O Si O Si O O O Si Si O O O O O O Si Si O O O O O O Si Si O O O O O Si Si O O O O Si O Si O Si Hf O O Hf O O Hf Hf Hf O O Hf O O Hf O O O O O O Hf Hf O O Hf O O O O O O O O Hf O O Hf O O Hf Hf O O Hf O O O O O O Hf O Hf O O O Hf O O O Hf Hf Hf Hf O O O O O Hf Hf O Sr O O Sr Sr O La O La O Sr Sr Sr O O O", "tags": "11101010101011101001100101010110001111101001011000011100110100110100000121111222111222112121221211121112111222122122121122212111121221212121222211111111111111111", "positions_angstrom": [[8.398, 3.81, 11.828], [2.309, 9.89, 11.588], [6.25, 6.939, 12.922], [4.388, 4.452, 6.068], [1.548, 7.284, 11.955], [7.135, 4.186, 6.0], [1.018, -0.067, 13.985], [8.097, 5.47, 6.376], [1.338, 1.869, 12.153], [2.338, 1.19, 5.812], [6.292, 1.119, 9.788], [5.652, 2.505, 7.445], [5.66, 7.445, 9.651], [7.106, 6.695, 9.71], [7.889, 6.74, 13.072], [0.326, 8.301, 8.437], [8.059, 10.018, 10.851], [5.387, 7.601, 8.045], [7.51, 8.94, 6.979], [5.607, 0.309, 12.016], [4.92, 9.124, 17.651], [2.685, 3.723, 7.78], [7.8, 0.941, 7.569], [0.893, 3.012, 10.941], [9.202, 10.196, 5.423], [1.926, 0.438, 12.834], [0.176, 9.542, 5.755], [2.088, 6.538, 13.351], [9.549, 5.746, 5.675], [4.841, 0.019, 13.446], [8.5, 7.577, 11.774], [5.148, 8.707, 5.783], [6.307, 1.23, 8.217], [0.181, 9.492, 7.369], [1.328, 8.646, 11.201], [8.289, 5.213, 12.666], [9.473, 8.256, 9.337], [4.474, 6.646, 10.294], [7.385, 5.215, 9.134], [5.132, 10.328, 6.04], [9.967, 3.633, 11.285], [1.743, 5.409, 5.84], [5.978, 4.854, 8.281], [0.904, 2.386, 9.425], [0.517, 6.892, 7.647], [1.55, 5.017, 13.349], [4.892, 7.362, 13.763], [0.481, 6.482, 6.073], [0.49, 7.967, 5.287], [2.345, 2.781, 5.354], [3.814, 0.568, 5.494], [5.782, 9.02, 10.154], [1.548, 8.545, 9.524], [8.466, 7.321, 14.427], [2.765, 4.144, 6.21], [6.256, 7.944, 6.715], [7.56, 4.168, 10.331], [5.048, 7.241, 15.325], [8.501, 5.274, 7.951], [3.43, 0.916, 13.273], [6.557, 0.323, 5.377], [7.849, 10.387, 6.308], [6.51, 10.354, 10.82], [10.402, 9.313, 11.468], [1.267, 0.123, 5.182], [3.517, 1.928, 9.427], [5.297, 0.058, 7.665], [2.272, 2.344, 8.525], [1.971, 1.234, 7.395], [5.749, 4.013, 6.891], [7.004, 6.656, 6.096], [9.032, 8.728, 10.855], [10.401, 1.745, 23.114], [2.182, 4.956, 17.692], [7.542, 3.466, 19.832], [0.998, 5.288, 19.384], [10.318, 3.564, 19.53], [4.003, 3.494, 23.54], [2.561, 6.993, 22.019], [5.152, 5.242, 23.106], [2.636, 3.336, 13.334], [7.539, 0.034, 19.777], [5.098, 7.013, 19.315], [10.399, 5.245, 23.122], [6.401, 5.243, 21.522], [6.443, -0.008, 23.488], [0.873, 1.72, 19.473], [2.314, 3.493, 19.872], [9.251, 6.996, 23.549], [2.208, 3.048, 15.13], [9.255, 0.001, 23.548], [2.31, -0.011, 19.901], [9.252, 3.493, 23.544], [5.15, 8.74, 23.112], [1.005, 8.702, 19.363], [1.151, 8.738, 21.537], [9.37, 3.344, 16.087], [8.847, 3.532, 18.089], [10.086, 5.461, 17.813], [1.194, 3.496, 23.487], [7.513, 6.998, 19.946], [4.846, 4.921, 17.709], [7.439, 1.879, 17.777], [3.679, 8.741, 21.725], [10.27, 7.01, 19.81], [2.214, 9.061, 17.717], [3.586, 0.058, 18.302], [8.93, 1.746, 21.725], [1.195, -0.005, 23.487], [7.816, 6.995, 22.015], [10.309, -0.133, 19.611], [4.003, 6.993, 23.539], [10.402, 8.744, 23.124], [6.119, 5.208, 19.351], [8.929, 8.747, 21.738], [3.675, 5.243, 21.723], [8.835, -0.069, 18.158], [1.158, 1.744, 21.531], [4.708, 1.744, 17.822], [10.042, 8.584, 17.76], [1.149, 5.248, 21.535], [3.682, 1.742, 21.73], [6.444, 3.5, 23.487], [6.182, 1.783, 19.39], [4.004, -0.009, 23.543], [6.1, 8.77, 19.413], [2.16, 1.692, 17.873], [1.619, 7.202, 14.709], [4.987, 3.461, 19.736], [7.817, -0.004, 22.02], [2.284, 6.988, 19.709], [8.928, 5.246, 21.734], [6.443, 6.989, 23.483], [8.833, 6.972, 18.452], [7.814, 3.496, 22.015], [3.584, 3.438, 18.258], [5.15, 1.743, 23.119], [8.788, 0.025, 16.052], [6.404, 1.749, 21.536], [7.547, 8.636, 17.951], [1.193, 6.995, 23.497], [6.404, 8.739, 21.53], [2.565, 3.493, 22.014], [2.566, -0.008, 22.016], [4.497, 8.932, 13.36], [10.326, 8.704, 15.314], [7.594, 5.301, 17.951], [7.83, 2.566, 12.555], [6.646, 9.013, 15.84], [3.612, 10.103, 9.526], [4.453, 3.681, 12.776], [3.681, 7.009, 17.469], [5.705, 0.438, 14.665], [4.482, 4.335, 10.765], [2.195, 3.943, 11.06], [0.628, 4.963, 15.754], [11.051, 1.506, 15.98], [7.461, 2.089, 15.298], [4.995, 0.024, 19.765], [3.695, 6.458, 13.121], [9.94, 1.662, 18.04]]}, "run_times": ["melt and quench of 2 cells with the learned potential PET-MAD, 64 runs (161 atoms): 2,054 to 5,359 s each on 4 vCPUs (AMD EPYC, Intel Xeon).", "r²SCAN relaxation, 128 runs (161 atoms): 134 to 1,491 s each on 16 vCPUs (AMD EPYC, Intel Xeon).", "HSE06 single point, 4 runs (161 atoms): 350 to 534 s each on 16 vCPUs (AMD EPYC)."]}